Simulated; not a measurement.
{"formula": "CePO4", "space_group": "P2_1/c", "property": "refractive index and optical absorption", "method": {"name": "r²SCAN+U by independent particles, moved to HSE06's gap, without excitons, local fields, phonons or spin–orbit coupling", "program": "dft", "known_error": "We have no test on magnets, and in our tests on 54 other crystals with direct gaps over 1.2 eV, it missed the refractive index measured below the gap by 3% on average."}, "notes": ["Spin–orbit coupling, which is left out, splits a partly filled f shell, and may change the gap and this spectrum markedly.", "The onsets share the error of HSE06's gap. We have no test on such magnets, and in our tests on 44 magnetic insulators of 3d metals HSE06 missed the measured gap by 0.7 eV on average.", "Coordinates of k are in the reciprocal axes of the conventional cell.", "The remaining notes are on the crystal's structure and ground state.", "In our tests on UO₂, CeO₂ and CeF₃, the gap in r²SCAN+U was about 1 to 3 eV too narrow (against the measured gaps in Chen and Kaltsoyannis, J. Phys. Chem. C 126, 11426, 2022; Lukens et al., Chemical Science, 2023; and Itoh et al., Journal of Luminescence, 2009).", "r²SCAN+U can choose the wrong magnetic order, or give one to a crystal that really has none."], "caution": "Some of these results are doubtful; see the notes after them.", "values": {"refractive_index_at_long_wavelengths": 1.74, "electronic_permittivity": 3.01, "refractive_index_at_589_nm": 1.75, "refractive_index_at_589_nm_by_polarisation": {"along b": 1.74, "nearly perpendicular to the ab plane": 1.74, "at 5° from a": 1.77}, "birefringence_at_long_wavelengths": 0.035, "birefringence_at_589_nm": 0.036, "abbe_number": 78, "onset_of_direct_absorption_at_1_per_μm_eV": 4.73, "onset_above_band_gap_eV": 0.09, "onset_of_direct_absorption_at_10_per_μm_eV": 7.47, "direct_absorption_at_589_nm_per_μm": 0, "efficiency_of_an_ideal_solar_cell_0.5_μm_thick_by_direct_absorption_percent": 0.0}, "measured": ["Measured: refractive index 1.8 (monazite, at 589 nm, single rounded value).", "Measured: refractive index 1.79 (monazite, at 589 nm, mineral).", "Measured: refractive index 1.795 (monazite, at 589 nm)."], "structure": {"cell": {"a": 6.478, "b": 7.049, "c": 8.223, "beta": 126.26}, "sites": [["Ce", "4e", 0.1841, 0.1594, 0.2846], ["P", "4e", 0.3069, 0.6632, 0.1946], ["O", "4e", 0.1158, 0.6691, 0.6174], ["O", "4e", 0.1926, 0.5065, 0.2495], ["O", "4e", 0.3318, 0.6058, 0.0261], ["O", "4e", 0.4186, 0.2141, 0.1284]], "relaxed_in": "r²SCAN+U (U = 1 eV on Ce)", "starting_structure": "a measured one from the Crystallography Open Database"}, "ground_state": {"method": "r²SCAN+U", "program": "dft", "energy_above_hull_meV_per_atom": 0, "magnetic_order": "ferromagnetic", "kind_of_order_is_decided_in_this_method": false}, "notes_on_the_results": {"notes": ["Every transition is moved up by 2.71 eV, which makes the least direct gap 4.64 eV, as in HSE06. That is also its band gap.", "The transition across r²SCAN+U's least direct gap, at the zone-boundary point k = (0.5, 0, 0), is forbidden or nearly so: its Kane energy 2|p|²/m is under 0.01 eV. No transition at that point up to 3.0 eV higher has a mean Kane energy of 1 eV.", "Some polarisation reaches 1 per μm at 4.71 eV, and each has done so by 4.79 eV. But they don't all reach it at once until 7.06 eV.", "Up to 12 eV, the mean ε₂, smoothed, has a peak of 1.2 at 8.6 eV.", "The shift exceeds the gap that it corrects, so the strength of the absorption near the edge is uncertain. Where that absorption is strong, the index is uncertain too, even at long wavelengths. In a magnet one shift for all transitions is crude, and those within an ion's own shell, which colour many such crystals, are missing. r²SCAN+U misplaces the f levels of Ce, so the transitions from or to them are unreliable.", "The remaining notes are on the crystal's structure and ground state.", "One compound that might be among its lowest competing phases, Ce₁₆O₂₇ (from the Materials Project, space group P1, with 86 atoms in its primitive cell), went uncalculated, so the energy above the hull may be too low.", "The magnetic order is undecided, since the lowest states are too close to rank with confidence.", "The gap depends on the order: in r²SCAN+U and on the same k-points, another state, with opposed spins and no net moment, has a gap that is 0.07 eV wider."]}, "run_times": {"this_property": ["HSE06 single point with band energies (24 atoms, 24 k-points, bands at 5 k-points, spin-polarised): 13 min on 16 vCPUs (AMD EPYC).", "r²SCAN+U single point with independent-particle optics, 2 runs (24 atoms, 126 k-points, spin-polarised): 2.1 min (1 k-point for the optics, 82 empty bands) and 33 min (116 empty bands) on 16 vCPUs (AMD EPYC).", "Together these used 13 vCPU-hours."]}}